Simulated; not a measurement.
{"formula": "K4CdP2", "space_group": "R-3m", "property": "band gap", "method": {"name": "HSE06, without phonons or spin–orbit coupling, but for the values that name the coupling", "program": "dft", "known_error": "In our tests on 150 semiconductors to which it gave 1 to 4 eV, HSE06 missed the measured gap by 0.3 eV on average, and was up to about 1 eV too narrow in ionic ones."}, "notes": ["Coordinates of k are in the reciprocal axes of the conventional cell."], "values": {"band_gap_eV": 1.52, "gap_type": "indirect", "valence_top_at": "zone-boundary point k = (0, 0.5, 1)", "conduction_bottom_at": "Γ", "least_direct_gap_eV": 1.62, "least_direct_gap_at": "Γ", "band_gap_with_spin_orbit_eV": 1.52}, "structure": {"cell": {"a": 5.64, "c": 26.948}, "sites": [["K", "6c", 0, 0, 0.2079], ["K", "6c", 0, 0, 0.3925], ["Cd", "3a", 0, 0, 0], ["P", "6c", 0, 0, 0.0887]], "relaxed_in": "r²SCAN+rVV10", "starting_structure": "a calculated one from the Materials Project"}, "ground_state": {"method": "r²SCAN+rVV10", "program": "dft", "energy_above_hull_meV_per_atom": 0, "band_gap_eV": 1.14, "magnetic_order": "none"}, "notes_on_the_results": {"notes": ["Spin–orbit coupling doesn't change the gap in r²SCAN on this structure, and so is taken not to change HSE06's."]}, "run_times": {"this_property": ["HSE06 single point with band energies (7 atoms, 64 k-points, bands at 3 k-points): 15 s on 16 vCPUs (AMD EPYC).", "r²SCAN single point, 2 runs (7 atoms): 6 s (32 k-points) and 9 s (196 k-points) on 4 vCPUs (AMD EPYC).", "r²SCAN single point with band energies, 2 runs (7 atoms, 32 k-points): 7 s (bands at 21 k-points) and 8 s (bands at 47 k-points) on 4 vCPUs (AMD EPYC).", "r²SCAN+SOC single point with band energies (7 atoms, 32 k-points, with a search for the band edges over many further k-points): 8 s on 16 vCPUs (AMD EPYC).", "Together these used 8.1 vCPU-minutes.", "Of these, the runs added for a study of the band edges with spin–orbit coupling (methods run: r²SCAN, r²SCAN+SOC) used 4.1 vCPU-minutes.", "A calculation may also rest on runs that weren't added for it."]}}